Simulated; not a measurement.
{"formula": "Ba2Ca2As2O", "space_group": "I4/mmm", "property": "lattice thermal conductivity", "of": {"temperature_K": 300}, "method": {"name": "the phonons' Boltzmann equation with three-phonon, four-phonon and isotope scattering, and wave-like tunnelling between branches, on forces from r²SCAN+rVV10", "program": "The DFT code, phono3py 4.13 and FourPhonon 1.3, with our own scripts for the force constants", "known_error": "In our test of r²SCAN near 300 K on 44 crystals that are bonded in three dimensions, it lay typically 13% above single crystals' measured values and 50% above polycrystals', and one in ten was off by a factor of 2."}, "notes": ["The crystal is taken as perfectly ordered, and any mixing of its elements on one kind of site, as in a solid solution, would usually lower the conductivity, and greatly if their masses differ widely.", "The conductivity is a mean over directions, for the perfect lattice as it is at 0 K, whether or not that survives to this temperature.", "The force constants were fitted to the forces in 98 randomly displaced supercells, with Born charges found by perturbation theory with r²SCAN.", "The strongest bonds set the cubic forces' share, which says little of a loosely held atom.", "The carriers' medians are weighted by the heat that each mode carries, and that of the free path needn't be the product of the other two. These medians follow whichever modes still carry the heat, so more scattering can raise them.", "The carriers' speed along a direction is only its part that way, and the figures that name no direction are of the mean.", "Branches are counted from the lowest at each wavevector.", "The phonons' mesh has 1,350 wavevectors, and a listed mode's share of the heat is that of all its equivalent wavevectors together. The modes nearest Γ also stand for the longer waves that the mesh misses, so their shares, and those of the lowest frequencies, depend on the mesh.", "Tunnelling between branches is in the conductivity, and is left out of the shares of the heat and of the medians.", "Wavevectors q are in the reciprocal axes of the conventional cell."], "caution": "The crystal's structure or ground state is in some doubt; see the notes after the results.", "structure": {"cell": {"a": 4.692, "c": 16.899}, "sites": [["Ba", "4e", 0, 0, 0.1691], ["Ca", "4c", 0, 0.5, 0], ["As", "4e", 0, 0, 0.375], ["O", "2a", 0, 0, 0]], "relaxed_in": "r²SCAN+rVV10", "starting_structure": "a calculated one, made by putting other elements into a structure from the Materials Project or the Crystallography Open Database and relaxing it with the learned potential PET-OMat"}, "values": {"conductivity_W_per_m_K": 3.7, "conductivity_by_axis_W_per_m_K": {"a": 4.5, "b": 4.5, "c": 2.1}, "isotopically_pure_conductivity_W_per_m_K": 3.7, "conductivity_in_100_nm_grains_W_per_m_K": 2.4, "conductivity_by_axis_within_one_100_nm_grain_W_per_m_K": {"a": 3.0, "b": 3.0, "c": 1.1}, "frequency_below_which_heat_is_carried_in_100_nm_grains_cm-1": {"50%": 69, "90%": 279}, "percent_of_heat_by_the_lowest_three_branches_in_100_nm_grains": 50, "lattice_thermal_diffusivity_mm2_per_s": 2.5, "isochoric_heat_capacity_MJ_per_m3_K": 1.47, "heat_carriers": {"median_free_path_nm": 36, "median_speed_km_per_s": 2.4, "median_lifetime_ps": 12, "percent_of_heat_capacity_that_carries_half_the_heat": 1.0}, "heat_carriers_along_the_best_direction": {"median_speed_km_per_s": 2.0, "median_lifetime_ps": 11, "percent_of_heat_capacity_that_carries_half_the_heat": 0.84}, "heat_carriers_along_the_worst_direction": {"median_speed_km_per_s": 1.7, "median_lifetime_ps": 24, "percent_of_heat_capacity_that_carries_half_the_heat": 0.15}, "frequency_below_which_heat_is_carried_cm-1": {"50%": 45, "90%": 220}, "percent_of_heat_by_frequency_cm-1": {"0 to 50": 54, "50 to 100": 23, "100 to 150": 7, "150 to 200": 4, "200 to 250": 3, "250 to 300": 4, "over 300": 4}, "percent_of_heat_by_branch": {"1": 26, "2": 20, "3": 20, "4": 3, "5": 6, "6": 2, "7 to 21": 23}, "modes_that_carry_the_most_heat": [{"branch": 3, "at": "q = (1/15, 0, 0)", "equivalent_wavevectors": 4, "frequency_cm-1": 23, "speed_km_per_s": 4.6, "lifetime_ps": 98, "percent_of_heat": 6.1}, {"branch": 1, "at": "q = (1/15, 0, 0)", "equivalent_wavevectors": 4, "frequency_cm-1": 11, "speed_km_per_s": 2.4, "lifetime_ps": 290, "percent_of_heat": 4.7}, {"branch": 1, "at": "q = (1/15, 0, 1/3)", "equivalent_wavevectors": 8, "frequency_cm-1": 22, "speed_km_per_s": 2.8, "lifetime_ps": 71, "percent_of_heat": 3.7}, {"branch": 2, "at": "q = (1/15, 0, 0)", "equivalent_wavevectors": 4, "frequency_cm-1": 16, "speed_km_per_s": 3.3, "lifetime_ps": 89, "percent_of_heat": 2.8}, {"branch": 2, "at": "q = (1/15, 0, 1/3)", "equivalent_wavevectors": 8, "frequency_cm-1": 22, "speed_km_per_s": 2.7, "lifetime_ps": 50, "percent_of_heat": 2.3}, {"branch": 3, "at": "q = (1/15, 0, 1/3)", "equivalent_wavevectors": 8, "frequency_cm-1": 34, "speed_km_per_s": 4.0, "lifetime_ps": 22, "percent_of_heat": 2.3}, {"branch": 1, "at": "q = (1/15, 1/15, 1/3)", "equivalent_wavevectors": 8, "frequency_cm-1": 24, "speed_km_per_s": 2.5, "lifetime_ps": 52, "percent_of_heat": 1.9}, {"branch": 2, "at": "q = (0, 0, 1/3)", "equivalent_wavevectors": 2, "frequency_cm-1": 15, "speed_km_per_s": 2.2, "lifetime_ps": 180, "percent_of_heat": 1.8}], "heat_capacity_weighted_anharmonic_linewidth_percent_of_frequency": 1.8, "cubic_forces_at_classical_thermal_displacements_percent_of_harmonic": 16, "four_phonon_percent_of_heat_carrying_phonons_scattering": 8, "tunnelling_percent_of_conductivity": 3}, "ground_state": {"method": "r²SCAN+rVV10", "program": "dft", "energy_above_hull_meV_per_atom": 0, "magnetic_order": "none"}, "notes_on_the_results": {"notes": ["The conductivity would be 11% higher without four-phonon scattering, and 2% lower in the relaxation-time approximation.", "Our own correction for the longest sound waves, which phono3py's mesh samples poorly, gives 13% of the conductivity.", "The grains' walls are taken to scatter every phonon. The conductivity in grains includes 0.10 W/(m K) of tunnelling, which was calculated again with the walls' scattering added to the modes' widths. The values by axis within one grain include tunnelling.", "By the fitted force constants, the lowest optical mode at Γ is 69 cm⁻¹, moving the atoms mostly perpendicular to c, with 79% of its kinetic energy on Ba and 21% on As; and the lowest mode of the waves that double the cell, at the zone-boundary point q = (0, 0, 1), is 34 cm⁻¹, moving the atoms mostly perpendicular to c, with 42% of its kinetic energy on Ba, 36% on As and 19% on Ca. Under 40 cm⁻¹ the fit can be off by tens of cm⁻¹, and can hide a weak instability. A mode can be low because its atoms are heavy, so these shares needn't show which atom is held most loosely.", "A separate calculation of its harmonic spectrum, by frozen waves, found no imaginary mode at its own wavevectors.", "The remaining notes are on the crystal's structure and ground state.", "At its size, the gap in r²SCAN+rVV10 is typically 20 to 40% too narrow, by our tests, and can be under half the real one."]}, "run_times": {"this_property": ["Drawing of randomly displaced supercells: 1 s on 4 vCPUs (AMD EPYC).", "r²SCAN+rVV10 single point, 60 runs: from 7 s (35 atoms, 6 k-points) to 23 s (35 atoms, 3×3×3 k-mesh) on 16 vCPUs, summing to 11 min.", "r²SCAN+rVV10 single point, 42 runs: from 13 s (21 atoms, 12 k-points) to 25 s (28 atoms, 8 k-points) on 4 vCPUs (AMD EPYC), summing to 14 min.", "r²SCAN DFPT permittivity and Born charges with their ground state (7 atoms, 243 k-points, 576-point k-mesh for the density and further k-points of its own for the field's response): 33 s on 16 vCPUs (AMD EPYC).", "phono3py and FourPhonon, phonon Boltzmann transport with three-phonon scattering and randomly sampled four-phonon processes, after a fit of force constants to given forces (7 atoms, 1,350 three-phonon q-points): 3.5 min on 16 vCPUs (AMD EPYC).", "Together these used 4.9 vCPU-hours."]}}